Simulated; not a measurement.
{"formula": "LaPtSb", "space_group": "P6_3/mmc", "property": "relaxed structure and formation energy", "method": {"name": "r²SCAN+rVV10", "program": "our DFT code", "known_error": "On compounds with a large volume per atom in our tests, it missed measured formation enthalpies by 0.06 eV per atom and volumes by 1.7% on average. Its competing phases and elements may have used one too. Put on one zero, their energies agreed within 0.13 meV per atom in nine of ten, but about one magnetic run in fifty ended in another state."}, "notes": ["A learned potential took the relaxation's first steps, and DFT finished it. No distortion of lower symmetry was looked for, except any that an order of spins or orbitals brings, so the crystal may be unstable against one.", "The values with spin–orbit coupling rest on a further run, with no atom moved. All the others leave it out. In our tests on six compounds, our DFT code and VASP differed by 0.01 eV per atom on average in the coupling's effect on the formation energy.", "The hull is built from a list of measured and predicted phases of these elements, in the same method. Most of those were relaxed by a learned potential and then loosely by DFT, which in a few left the potential's cell as it was.", "In our tests the cohesive energies of 22 transition metals missed by 0.4 eV per atom on average, and a compound carries its elements' errors in proportion.", "The states at the Fermi level are averaged over about 0.1 eV.", "The formation energy is relative to double hcp La, fcc Pt and rhombohedral Sb."], "values": {"formation_energy_eV_per_atom": -1.32, "energy_above_hull_meV_per_atom": 0, "cohesive_energy_eV_per_atom": 5.7, "band_gap_eV": 0.0, "states_at_fermi_level_per_eV_per_atom": 0.26, "unenhanced_sommerfeld_coefficient_mJ_per_K2_per_mol_of_atoms": 0.61, "density_g_per_cm3": 10.02, "volume_Å3_per_atom": 25.17, "magnetic_order": "none", "formation_energy_with_spin_orbit_eV_per_atom": -1.298, "band_gap_with_spin_orbit_eV": 0.0, "states_at_fermi_level_with_spin_orbit_per_eV_per_atom": 0.25, "dimensions_of_bonding": 3, "is_polar": false, "nearest_neighbours_Å": {"Pt–Sb": 2.64, "La–Pt": 3.36}, "neighbours": {"La": "6 Pt at 3.36 Å and 6 Sb at 3.36 Å", "Pt": "3 Sb at 2.64 Å and 6 La at 3.36 Å", "Sb": "3 Pt at 2.64 Å and 6 La at 3.36 Å"}, "lowest_mixture_of_other_formulas": [{"formula": "La3Pt3Sb4", "space_group": "I-43d", "share_of_atoms": 0.631, "formation_energy_eV_per_atom": -1.191, "structure_is_by_analogy": true}, {"formula": "La7Pt16", "space_group": "I-42m", "share_of_atoms": 0.207, "formation_energy_eV_per_atom": -1.123, "structure_is_by_analogy": true}, {"formula": "LaSb", "space_group": "Fm-3m", "share_of_atoms": 0.162, "formation_energy_eV_per_atom": -1.52, "structure_is_from": "the Materials Project"}], "energy_above_that_mixture_meV_per_atom": -90}, "structure": {"cell": {"a": 4.573, "c": 8.338}, "sites": [["La", "2a", 0, 0, 0], ["Pt", "2c", "1/3", "2/3", 0.25], ["Sb", "2d", "1/3", "2/3", 0.75]], "relaxed_in": "r²SCAN+rVV10", "before_relaxation": {"source": "a calculated one, made by putting other elements into a structure from the Materials Project or the Crystallography Open Database and relaxing it with the learned potential PET-OMat", "space_group": "P6_3/mmc", "cell": {"a": 4.632, "c": 8.279}, "sites": [["La", "2a", 0, 0, 0], ["Pt", "2c", "1/3", "2/3", 0.25], ["Sb", "2d", "1/3", "2/3", 0.75]]}}, "notes_on_the_results": {"notes": ["Another structure of this formula, one built by analogy with a form of PrPtSb, in space group P6_3mc, lies 4 meV per atom below the crystal, which counts as a tie, and has nearly the same volume.", "The relaxed crystal is itself among the listed phases, one built by analogy with a form of LaPdSb.", "No lower state came from starting with parallel spins.", "It has no gap, as the valence and conduction bands overlap, by at least 0.61 eV.", "With spin–orbit coupling it has no gap, as the valence and conduction bands overlap by at least 0.52 eV. Without it there is none, as they overlap by at least 0.61 eV. The two overlaps come from different k-points, so a change in them needn't all be the coupling's."]}, "run_times": {"relaxation_and_ground_state": ["The learned potential PET-MAD, first guess at the structure, which DFT may not use (6 atoms): 9 s on 4 vCPUs (AMD EPYC).", "Our DFT code, r²SCAN+rVV10 single point, 5 runs (6 atoms): from 5 s (75 k-points, spin-polarised) to 15 s (726 k-points) on 4 vCPUs, summing to 40 s.", "Our DFT code, r²SCAN+rVV10 relaxation (6 atoms, 320 k-points, 5 steps): 12 s on 4 vCPUs (Intel Xeon 6975P-C).", "Our DFT code, r²SCAN+rVV10 single point with band energies, 3 runs (6 atoms, 405 k-points): from 9 s (bands at 16 k-points) to 41 s (bands at 374 k-points) on 4 vCPUs (Intel Xeon), summing to 69 s.", "Our DFT code, r²SCAN+rVV10 single point with density of states (6 atoms, 196 k-points, 1,568-point k-mesh for the density of states): 17 s on 4 vCPUs (AMD EPYC).", "Our DFT code, r²SCAN+rVV10+SOC single point with density of states (6 atoms, 196 k-points, 1,568-point k-mesh for the density of states): 3 s on one H100 GPU.", "Our DFT code, r²SCAN+rVV10+SOC single point with band energies (6 atoms, 196 k-points, bands at 11 k-points): 18 s on 4 vCPUs (Intel Xeon 6975P-C).", "Together these used 11 vCPU-minutes and 3 s of an H100."]}}